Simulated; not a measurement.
{"formula": "NaPuBr4", "space_group": "C2/m", "property": "effective masses", "method": {"name": "r²SCAN+rVV10 without spin–orbit coupling or phonons, as the bare bands' conductivity masses, averaged over each edge's carriers at 300 K", "program": "The DFT code and BoltzTraP2 26.3.1"}, "notes": ["The layers lie in the bc plane.", "A carrier's mass is the harmonic mean over directions.", "The distance to the next band is the least at one k-point, among the states within 0.1 eV of the edge.", "The masses are averaged over magnetic domains.", "The moments are held in their order, which a real crystal may have lost at 300 K. Another order, even of nearly the same energy, can halve or double a heavy mass.", "Values are capped at 50 mₑ. A heavier mass is only rough, and the interpolation's noise can make it far too light.", "In reality an actinide's 5f bands are much changed by spin–orbit coupling and by correlation, which are left out, so the figures for any edge that is made of them are only a rough guide.", "The remaining notes are on the crystal's structure and ground state.", "A partly filled 5f shell has several states in r²SCAN, and a calculation can end in one that is up to 0.1 eV per atom above the lowest, with another gap and another ranking of the magnetic orders.", "r²SCAN puts the filled 5f levels of plutonium too high and the empty ones too low, so the real gap may be much wider than r²SCAN's, as it was by 1.5 to 2 eV in our tests of three dioxides.", "With spin–orbit coupling a gap in r²SCAN+rVV10 is usually too narrow, so it needn't be nearer the real one than the gap without.", "r²SCAN+rVV10 can choose the wrong magnetic order, or give one to a crystal that really has none."], "caution": "Some of these results are doubtful; see the notes after them.", "structure": {"cell": {"a": 12.597, "b": 4.356, "c": 7.326, "beta": 100.9}, "sites": [["Na", "2a", 0, 0, 0], ["Pu", "2d", 0, 0.5, 0.5], ["Br", "4i", 0.1279, 0, 0.3882], ["Br", "4i", 0.3777, 0, 0.1358]], "relaxed_in": "r²SCAN+rVV10", "starting_structure": "a calculated one from the Alexandria database"}, "values": {"electron_mass_mₑ": "over 50", "electron_masses_by_direction_mₑ": {"at 7° from a": "over 50", "along b": "over 50", "at 7° from the normal to the ab plane": "over 50"}, "electron_mass_within_layers_mₑ": "over 50", "electron_density_of_states_mass_mₑ": 26, "effective_density_of_conduction_states_at_300_K_per_cm3": 3.3e+21, "distance_to_the_next_conduction_band_of_its_spin_eV": 0.21, "hole_mass_mₑ": "over 50", "hole_masses_by_direction_mₑ": {"at 19° from a": "over 50", "at 19° from the normal to the ab plane": "over 50", "along b": "over 50"}, "hole_mass_within_layers_mₑ": "over 50", "hole_density_of_states_mass_mₑ": 28, "effective_density_of_valence_states_at_300_K_per_cm3": 3.8e+21, "distance_to_the_next_valence_band_of_its_spin_eV": 0.1}, "ground_state": {"method": "r²SCAN+rVV10", "program": "dft", "energy_above_hull_meV_per_atom": 44, "magnetic_order": "antiferromagnetic"}, "notes_on_the_results": {"notes": ["Electrons: 140 mₑ at 7° from a, 180 along b and 870 at 7° from the normal to the ab plane, with a harmonic mean of 210. Within the layers the mass runs from 180 mₑ along b to 590 along c, with a harmonic mean of 270. Their density-of-states mass, with all bands and valleys, is 25.7 mₑ. At the edge's own wavevector, the next band of its spin lies 0.24 eV higher. Among the states within 0.1 eV of the edge, that vertical distance falls to about 0.21 eV.", "Holes: 440 mₑ at 19° from a, 710 at 19° from the normal to the ab plane and 2100 along b, with a harmonic mean of 720. Within the layers the mass runs from 610 mₑ along c to 2100 along b, with a harmonic mean of 950. Their density-of-states mass, with all bands and valleys, is 28.2 mₑ. At the edge's own wavevector, the next band of its spin lies 0.14 eV lower. Among the states within 0.1 eV of the edge, that vertical distance falls to about 0.10 eV.", "The gap of these bands, 1.07 eV, is well under HSE06's, 3.41, so their edges may be other states than the real ones, or have other shapes.", "The magnetic cell is twice as large as the crystal's primitive cell. That folds the bands, so the next band can be the same one, brought from another wavevector.", "The remaining notes are on the crystal's structure and ground state.", "The ground state's moments on plutonium are the spins alone, without the orbital moments that spin–orbit coupling brings. The real moments on plutonium, and their order, may be quite different, or they may vanish."], "on_the_method": {"known_error": "We have no test on magnets or on bands as narrow as its electrons' and holes', whose masses depend strongly on the functional, and whose real carriers often hop as small polarons."}}, "run_times": {"this_property": ["r²SCAN+rVV10 single point with band energies, 5 runs (12 atoms, 120 k-points, spin-polarised): from 65 s (bands at 1 k-point) to 4.8 min (bands at 320 k-points) on 16 vCPUs (Intel Xeon), summing to 12 min.", "BoltzTraP2, band interpolation and Boltzmann transport (12 atoms, 12 bands, 74 irreducible k-points): 6 s on 4 vCPUs (AMD EPYC).", "Together these used 3.1 vCPU-hours."]}}